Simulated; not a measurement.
{"formula": "Cu2MgSiSe2S2", "space_group": "C2", "property": "band gap", "method": {"name": "HSE06, without phonons or spin–orbit coupling, but for the values that name the coupling", "program": "dft", "known_error": "In our tests on 80 compounds of Cu or Ag, HSE06 missed the measured gap by 0.35 eV on average, and was usually too narrow."}, "values": {"band_gap_eV": 2.49, "gap_type": "direct", "valence_top_at": "Γ", "conduction_bottom_at": "Γ", "least_direct_gap_eV": 2.49, "band_gap_with_spin_orbit_eV": 2.48}, "structure": {"cell": {"a": 11.84, "b": 5.529, "c": 5.541, "beta": 117.09}, "sites": [["Cu", "4c", 0.2504, 0, 0.2787], ["Mg", "2a", 0, 0.5118, 0], ["Si", "2b", 0, 0.9853, 0.5], ["Se", "4c", 0.1303, 0.2221, 0.8578], ["S", "4c", 0.1239, 0.7693, 0.3985]], "relaxed_in": "r²SCAN", "starting_structure": "a calculated one from the Open Quantum Materials Database"}, "ground_state": {"method": "r²SCAN", "program": "dft", "energy_above_hull_meV_per_atom": 22, "band_gap_eV": 1.68, "magnetic_order": "none"}, "notes_on_the_results": {"notes": ["The gap with spin–orbit coupling is HSE06's, less the 0.01 eV that the coupling takes from the gap in r²SCAN on this structure."]}, "run_times": {"this_property": ["HSE06 single point with band energies (8 atoms, 60 k-points, bands at 3 k-points): 30 s on 16 vCPUs (AMD EPYC).", "r²SCAN+SOC single point with band energies (8 atoms, 60 k-points, with a search for the band edges over many further k-points): 25 s on 16 vCPUs (AMD EPYC).", "Together these used 15 vCPU-minutes.", "Of these, the runs added for a study of the band edges with spin–orbit coupling (methods run: r²SCAN+SOC) used 6.7 vCPU-minutes.", "A calculation may also rest on runs that weren't added for it."]}}